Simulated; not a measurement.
{"formula": "LaV(PO4)2", "space_group": "C2/m", "property": "band gap and magnetic moments under pressure", "method": {"name": "r²SCAN+U (U = 1 eV on V), from cells of slightly less and more volume with the shape and atoms relaxed, at 0 K", "program": "dft", "known_error": "In our tests of r²SCAN on nine mostly stiff crystals without moments, the gap's dE/d ln V was on average 1.0 eV from the measured one and its dE/dP 7 meV per GPa, though a soft crystal's error per GPa can be many times that, and those tests say nothing of a magnet's slopes."}, "notes": ["The remaining notes are on the crystal's structure and ground state.", "In our tests on oxides, the gap in r²SCAN with a U missed measured ones by 0.5 eV on average, and was about as often too wide as too narrow.", "r²SCAN+U can choose the wrong magnetic order, or give one to a crystal that really has none.", "With a U, an order of the d orbitals can distort a crystal far more than it really does."], "caution": "Some of these results are doubtful; see the notes after them.", "structure": {"cell": {"a": 8.865, "b": 5.116, "c": 6.794, "beta": 90.98}, "sites": [["La", "2a", 0, 0, 0], ["V", "2c", 0, 0, 0.5], ["P", "4i", 0.3337, 0, 0.2365], ["O", "4i", 0.1713, 0, 0.3073], ["O", "4i", 0.3324, 0, 0.0118], ["O", "8j", 0.0816, 0.2548, 0.6919]], "relaxed_in": "r²SCAN+U (U = 1 eV on V)", "starting_structure": "a calculated one from the Alexandria database"}, "values": {"gap_slope_with_pressure_meV_per_GPa": -3.9, "gap_slope_with_log_volume_eV": 0.49, "least_direct_gap_slope_with_log_volume_eV": 0.5, "log_moment_slope_with_log_volume": 0.12, "hydrostatic_bulk_modulus_GPa": 125}, "ground_state": {"method": "r²SCAN+U", "program": "dft", "energy_above_hull_meV_per_atom": 44, "band_gap_eV": 1.59, "magnetic_order": "antiferromagnetic"}, "notes_on_the_results": {"notes": ["With 2% less and more volume (steps of 0.02 in ln V), and the shape and atoms relaxed, in the same magnetic order, the pressure changes by +2.61 and −2.38 GPa, which is a bulk modulus of 125 GPa. Each 1% of volume changes a by 0.28%, b by 0.24% and c by 0.48%, and the angles too.", "The r²SCAN+U gap changes by −11 meV when squeezed and by +9 meV when stretched, so dE/d ln V is 0.49 eV and dE/dP is −3.9 meV per GPa.", "The gap stays direct, so the least direct gap has nearly the same slope.", "The integral of the spin density's size, which is 0.17 μB per atom, changes by −0.24% when squeezed and by +0.25% when stretched, so d ln m/d ln V is 0.12.", "Its elastic constants didn't settle whether the structure is mechanically stable, and these results are for it with its symmetry kept.", "A slope of under 1 eV in the volume is within the method's error, so even its sign is unsure.", "The remaining notes are on the crystal's structure and ground state.", "The crystal's relaxation began in space group P-3m1 with 12 atoms in the primitive cell, and didn't keep that symmetry."]}, "run_times": {"this_property": ["r²SCAN+U relaxation in a fixed cell, 7 runs (24 atoms, 135 k-points, spin-polarised): from 19 s (1 step) to 1.8 min (7 steps) on 16 vCPUs, summing to 7.2 min.", "r²SCAN+U single point with band energies, 3 runs (24 atoms, 135 k-points, spin-polarised): from 13 s (bands at 51 k-points) to 39 s (bands at 52 k-points) on 16 vCPUs, summing to 87 s.", "Together these used 2.3 vCPU-hours."]}}